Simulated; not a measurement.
{"material": "amorphous Ta₇₃Ti₁₉Zr₈ oxide", "nominal_atomic_percent": {"O": 70.28, "Ta": 21.69, "Ti": 5.65, "Zr": 2.38}, "how_its_cells_were_made": "The learned potential PET-MAD-S 1.6 cooled 6 melts of about 101 atoms (starting temperature 3900 to 4500 K) at 87 to 99 K/ps, with its pressure corrected to DFT's, to 45% of their starting temperature, and then to 300 K in a few ps. VASP, in r²SCAN+rVV10 without spin, then relaxed each glass's atoms and volume at 0 K. Springs kept the hot anions from pairing. So fast a quench leaves more disorder than a real glass has, and the composition may really crystallise or unmix.", "cell": "Number 2 of 6. One cell's values scatter about the glass's.", "atoms_in_the_cell": {"O": 71, "Ta": 22, "Ti": 5, "Zr": 3}, "structure": {"method": "A learned potential's quench, last relaxed in r²SCAN+rVV10 by our DFT code.", "cubic_cell_side_angstrom": 11.145, "positions_angstrom": {"O": [[5.35, 8.53, 2.46], [11.1, 5.9, 0.1], [8.22, 10.28, 8.12], [1.4, 1.89, 1.24], [4.58, 1.64, 5.0], [11.14, 4.3, 2.01], [9.54, 1.9, 7.1], [5.92, 6.07, 6.67], [3.63, 7.09, 0.71], [0.11, 8.46, 8.6], [3.75, 1.05, 1.61], [4.35, 1.31, 7.95], [8.61, 0.5, 10.78], [8.85, 6.14, 10.61], [9.67, 9.19, 6.06], [2.66, 9.94, 3.4], [3.35, 4.27, 8.29], [7.46, 1.8, 1.77], [5.87, 10.05, 7.37], [3.99, 7.76, 4.7], [0.6, 6.37, 6.24], [7.52, 4.18, 0.28], [2.53, 9.87, 9.49], [5.18, 9.24, 9.81], [5.94, 10.47, 4.86], [4.68, 4.28, 4.92], [3.79, 7.12, 9.16], [0.73, 3.48, 7.49], [9.01, 6.57, 5.46], [0.97, 10.5, 0.58], [5.94, 2.15, 10.29], [6.13, 6.31, 0.61], [7.68, 9.04, 10.35], [2.53, 3.17, 3.06], [5.24, 4.73, 9.8], [3.45, 6.12, 6.72], [4.3, 6.0, 2.95], [7.44, 8.12, 6.99], [3.32, 9.57, 1.04], [7.31, 10.37, 1.86], [8.79, 5.33, 2.47], [9.62, 3.08, 0.09], [8.45, 0.21, 4.42], [7.72, 8.69, 4.21], [11.14, 0.12, 9.17], [6.45, 6.95, 8.93], [6.67, 6.32, 4.14], [2.7, 4.76, 0.76], [10.29, 7.59, 3.68], [6.89, 1.27, 6.63], [2.12, 4.29, 5.52], [8.35, 7.81, 1.81], [4.87, 3.65, 1.46], [5.75, 3.45, 7.59], [7.68, 4.78, 8.52], [8.16, 2.34, 9.08], [10.28, 8.7, 10.9], [1.25, 0.7, 3.45], [10.01, 1.83, 2.46], [1.62, 7.09, 2.35], [2.09, 1.73, 5.72], [1.59, 7.86, 10.69], [8.11, 4.34, 6.15], [11.01, 2.94, 4.64], [9.47, 6.65, 8.12], [0.24, 0.23, 6.1], [1.1, 9.01, 5.26], [9.81, 10.35, 1.95], [3.35, 10.59, 6.1], [3.19, 2.47, 10.35], [0.89, 5.86, 8.82]], "Ta": [[1.72, 5.17, 7.23], [8.66, 0.53, 2.64], [2.21, 11.1, 1.83], [4.68, 5.82, 8.23], [3.22, 2.84, 1.03], [5.04, 0.4, 6.38], [0.45, 2.7, 2.77], [3.54, 8.61, 10.48], [6.74, 8.94, 8.72], [8.76, 9.24, 0.76], [7.71, 2.26, 11.1], [4.59, 2.81, 9.09], [10.78, 7.84, 5.46], [0.68, 9.7, 9.95], [1.79, 10.79, 5.1], [7.57, 3.0, 7.33], [4.94, 6.16, 4.91], [8.45, 6.85, 3.56], [9.58, 4.81, 0.77], [7.97, 6.14, 7.12], [0.15, 2.16, 6.28], [3.27, 3.04, 4.78]], "Ti": [[7.05, 5.62, 10.33], [4.63, 5.49, 1.23], [6.41, 9.59, 3.3], [1.67, 6.39, 0.75], [10.7, 6.92, 9.48]], "Zr": [[7.83, 9.99, 5.98], [9.27, 0.63, 8.84], [3.41, 8.06, 2.75]]}}, "density": {"method": "The volume that VASP's r²SCAN+rVV10 gave after the learned potential's quench.", "known_error": "It was 4% from the measured density (root mean square) in 45 oxide glasses and dense films.", "g_per_cm3": 6.75}, "thermal_conductivity": {"method": "Calculated by the harmonic theory of Allen and Feldman, in r²SCAN+rVV10 without spin, by our plane-wave PAW DFT code. That relaxed the cell's atoms again at its volume, to 0.003 eV/Å, and found its force constants by perturbation theory, at 500 eV and Γ. They were interpolated to 4×4×4 wavevectors, with the long-ranged forces of the Born charges. A mode's diffusivity sums its couplings to the others by the heat flux, and we gave that sum's delta function a Gaussian's standard deviation of 1.1 meV, which is four spacings of the lower half of the modes. The modes have Bose–Einstein statistics, and the structure is frozen at every temperature. Anharmonicity, the long free paths of sound waves, any electrons' heat and a film's interfaces are left out.", "known_error": "It usually reads low, and it failed its check on films. For about 55 bulk oxide glasses at room temperature, it gave a median 0.8 of the measured value, and 0.65 to 1.1 for eight in ten. About a quarter of those were measured as diffusivities, which we multiplied by our own heat capacities. For 19 oxide and nitride films the median was 0.8 too, but that range was 0.5 to 1.6, and it predicted the changes between one laboratory's films no better than assuming none. In–Zn and In–Ga–Zn oxides read 0.45 to 0.75, and no oxide of Hf or Zr could be checked. Other temperatures are nearly unchecked, and the cold values can be much lower still, as Si₃N₄'s was at 100 K.", "at_300_k_w_per_m_k": 0.68, "along_x_y_and_z_at_300_k_w_per_m_k": [0.689, 0.702, 0.649], "by_temperature_w_per_m_k": {"100 K": 0.341, "150 K": 0.466, "200 K": 0.559, "250 K": 0.628, "300 K": 0.68, "400 K": 0.749, "500 K": 0.79, "600 K": 0.815}}, "dielectric_response": {"method": "Perturbation theory in r²SCAN+rVV10 by our DFT code, on a shifted 2×2×2 mesh, with the ions' part from the harmonic modes at Γ. One soft mode can dominate that part in a cell.", "known_error": "These weren't themselves checked against measurements. In 356 oxide cells both constants were a median 2% above those of a method in VASP, whose static constant erred by about 25% against measured oxides. That one was 1.6 to 1.8 times too high for five of nine films with much La or Zr, and only 0.4 to 0.6 of the four highest measured constants, those of Nb₂O₅, SrTa₂O₆, LaLuO₃ and a bismuth borate.", "electronic_dielectric_constant": 4.4, "static_dielectric_constant": 20.2, "mean_born_charges_e": {"O": -2.53, "Ta": 6.33, "Ti": 4.78, "Zr": 5.37}}, "run_times": ["r²SCAN+rVV10 relaxation, perturbation theory with a field and Allen–Feldman sums in our DFT code (101 atoms): 585 s on 16 vCPUs (AMD EPYC)."]}